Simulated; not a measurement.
{"formula": "SrNb2O3(PO4)2", "space_group": "R-3m", "property": "orbital make-up of the electronic states", "method": {"name": "r²SCAN, with Löwdin's projections of the states", "program": "our DFT code", "known_error": "In our tests on 61 crystals, our DFT code and VASP agreed within 0.05 eV on a centre and 1 point on a share nine times in ten, but another choice of orbitals often changes a share by 10 to 60% of itself, and typically moves a centre by 0.1 eV, or by 0.3 for an early metal's d and 0.7 for a metal's p."}, "notes": ["Our DFT code projects the states on free atoms' orbitals, made orthogonal by Löwdin's method, and our own script averages over energy, so counts and shares are approximate.", "A shell's centre is the mean energy of the middle 80% of its filled states, over all its element's atoms, and its marks are the means around their 10% and 90% points. Its count includes its share of the bonds, so a formally empty shell has one too.", "What a shell has below the lowest energy that is counted, as in the 2s bands of N, O and F, is left out, so its count can be short.", "Energies are from the valence-band top, and states are counted down to −12 eV. A shell may have gaps between its marks, so its centre is a mean and needn't be a level. Weight in a distant band can pull a mark far out, and the centre too.", "The shares of the highest filled and the lowest empty state are means over any states that are degenerate with them. Those within 0.3 eV can differ, since a flatter band nearby can outweigh that state.", "The rest of the states lies in shells that aren't named, such as most elements' outer s, or in no orbital, as between the atoms. Most metals' empty p shells aren't projected on, so their neighbours' counts and shares take in part of that weight.", "The empty d shell of Sr is projected on for the shares, and not for the counts.", "The d shell of Sr is wide enough to take in part of the neighbours' states, so its weight in the filled states can be too high.", "The remaining notes are on the crystal's structure and ground state.", "The gap in r²SCAN is typically 20 to 30% too narrow, by our tests."], "structure": {"cell": {"a": 5.273, "c": 27.755}, "sites": [["Sr", "3a", 0, 0, 0], ["Nb", "6c", 0, 0, 0.127], ["P", "6c", 0, 0, 0.3934], ["O", "6c", 0, 0, 0.3394], ["O", "9d", 0.5, 0, 0.5], ["O", "18h", 0.1591, 0.8409, 0.5868]], "relaxed_in": "r²SCAN", "starting_structure": "a calculated one, made by putting other elements into a structure from the Materials Project or the Crystallography Open Database and relaxing it with the learned potential PET-OMat"}, "values": {"filled_shells": {"Nb 4d": {"electrons_per_atom": 2.5, "centre_eV": -4.29, "lower_mark_eV": -7.0, "upper_mark_eV": -2.2}, "P 3p": {"electrons_per_atom": 1.0, "centre_eV": -5.05, "lower_mark_eV": -6.6, "upper_mark_eV": -2.2}, "O 2p": {"electrons_per_atom": 5.0, "centre_eV": -2.75, "lower_mark_eV": -6.2, "upper_mark_eV": -0.5}}, "shares_within_0.3_eV_of_the_valence_band_top_percent": {"O 2p": 96, "Sr 4d": 1, "P 3p": 1, "the rest": 2}, "shares_within_0.3_eV_of_the_conduction_band_bottom_percent": {"Nb 4d": 86, "O 2p": 8, "P 3p": 2, "the rest": 3}, "shares_of_the_highest_filled_state_percent": {"O 2p": 98, "P 3p": 1, "the rest": 1}, "shares_of_the_lowest_empty_state_percent": {"Nb 4d": 87, "O 2p": 4, "P 3p": 3, "Sr 4d": 1, "the rest": 5}}, "ground_state": {"method": "r²SCAN", "program": "our DFT code", "energy_above_hull_meV_per_atom": 32, "magnetic_order": "none"}, "run_times": {"this_property": ["Our DFT code, r²SCAN single point with density of states, 2 runs (16 atoms, 6×6×6 k-mesh, 12×12×12 k-mesh for the density of states): 18 to 19 s each on 16 vCPUs (AMD EPYC).", "Of these, the runs added for the analysis of the shells (methods run: r²SCAN) used 4.8 vCPU-minutes.", "Of these, the runs added for the analysis of the band edges (methods run: r²SCAN) used 5.1 vCPU-minutes.", "A calculation may also rest on runs that weren't added for it."]}}